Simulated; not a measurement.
{"formula": "CaFeTeO6", "space_group": "P312", "property": "piezoelectric response", "method": {"name": "r²SCAN+U (U = 2.5 eV on Fe), from the Berry phases and stresses of strained cells, the Born charges and the vibrations at Γ, at 0 K, with those charges from Berry phases, and with the electronic permittivity in PBEsol+U (U = 3.5 eV on Fe), in its magnetic order and averaged over that order's domains", "program": "dft", "known_error": "In our tests of r²SCAN on three crystals like wurtzite, d₃₃ was 2 to 20% from the measured one, and a soft crystal's coefficients, or those whose electrons' and atoms' parts largely cancel, can be much further off; none of those tests was on a magnet."}, "notes": ["The coefficients are the independent ones of one structural domain, in Voigt's notation, with x along a and y in the plane of a and b. e is for a held strain, and d for a free crystal. Both change sign in the inverted crystal.", "The values leave out spin–orbit coupling.", "The remaining notes are on the crystal's structure and ground state.", "In our tests on oxides, the gap in r²SCAN with a U missed measured ones by 0.5 eV on average, and was about as often too wide as too narrow.", "r²SCAN+U can choose the wrong magnetic order, or give one to a crystal that really has none."], "caution": "The crystal's structure or ground state is in some doubt; see the notes after the results.", "structure": {"cell": {"a": 5.108, "c": 5.048}, "sites": [["Ca", "1a", 0, 0, 0], ["Fe", "1d", "1/3", "2/3", 0.5], ["Te", "1f", "2/3", "1/3", 0.5], ["O", "6l", 0.3739, 0.0032, 0.7125]], "relaxed_in": "r²SCAN+U (U = 2.5 eV on Fe)", "starting_structure": "a calculated one, made by putting other elements into a structure from the Materials Project or the Crystallography Open Database and relaxing it with the learned potential PET-OMat"}, "values": {"largest_longitudinal_e_C_per_m2": 0.5, "largest_longitudinal_d_pC_per_N": 5.0, "largest_shear_d_pC_per_N": 10.6, "size_of_hydrostatic_d_pC_per_N": 0.0, "largest_longitudinal_g_mV_m_per_N": 32.7, "largest_thickness_coupling_k2_percent": 0.7, "largest_shear_thickness_coupling_k2_percent": 3.1, "largest_clamped_film_e31f_C_per_m2": 0.74, "largest_harvesting_figure_GPa": 3.7, "e_C_per_m2": {"e14": 0.0, "e22": -0.5}, "d_pC_per_N": {"d14": -4.8, "d22": -5.0}, "elastic_constants_GPa": {"C11": 229, "C12": 111, "C13": 56.0, "C33": 119, "C44": 39.5, "C15": -19.1}}, "ground_state": {"method": "r²SCAN+U", "program": "dft", "energy_above_hull_meV_per_atom": 33, "magnetic_order": "ferromagnetic", "kind_of_order_is_decided_in_this_method": false}, "notes_on_the_results": {"notes": ["Perturbation theory here doesn't take r²SCAN with spin, so the electronic permittivity, on which k² and g rest in part, is PBEsol+U's. HSE06 gave no electronic permittivity. In HSE06 the crystal doesn't keep its magnetic order. So PBEsol stood in for HSE06, with a U of 3.5 eV on Fe. In our tests PBEsol+U's value was 8 to 34% above HSE06's in seven magnets, and 81% in one with a narrow gap, so it doesn't compare well with another crystal's in HSE06.", "The longitudinal e is largest in size along the lattice's [1 −1 0], at −0.50 C/m². Of that, −0.04 comes from the electrons with the atoms held, and −0.46 from the atoms' shifts.", "A plate's most nearly longitudinal thickness vibration has a coupling k² of up to 0.7%, with the plate's normal along the lattice's [1 −1 0]. Along it, the static permittivity with the cell held is 16.7, and the stiffness against stretching is 229 GPa. A shear thickness vibration's k² is up to 3.1%, with the normal along (x, y, z) = (−0.96, 0.00, 0.28). Its motion is along (x, y, z) = (0.00, 1.00, 0.00), with an e of 0.46 C/m² in size and a stiffness at zero field of 46.9 GPa. The static permittivity along that normal is 16.0.", "In a film that its substrate holds in the plane, the transverse coefficient e₃₁,f, which is the charge on its faces for a stretch in the plane, is up to 0.74 C/m² in size, with the film's normal along the lattice's [1 −1 0]. With that normal, e₃₁,f is +0.74 C/m² for a stretch along (x, y, z) = (0.50, 0.86, −0.06), against +0.12 for one across that. Of the +0.74, +0.05 comes from the electrons with the atoms held, and +0.69 from the atoms' shifts. The harvesting figure e₃₁,f²/ε is up to 3.7 GPa, with the normal along the lattice's [1 −1 0], where the film's relative permittivity is 16.9.", "In size, the largest longitudinal d is 5.0 pC/N, along the lattice's [1 −1 0]. The largest voltage coefficient g of a plate with electrodes on its faces, which is d over the free crystal's permittivity, both along its normal, is 32.7 mV m/N, along the lattice's [1 −1 0]. The largest shear coefficient of any cut is 10.6 pC/N in size, with the field along (x, y, z) = (−0.98, 0.00, 0.22), and the shear in a plane that contains the field. The crystal isn't polar, so an equal pressure on all sides gives no polarisation.", "For comparison, the crystal was relaxed again and calculated wholly in PBEsol, with a U of 3.5 eV on Fe. Its volume there is 0.3% smaller. Its gap on the k-mesh is then 0.49 eV. That gives a largest longitudinal e of 1.02 C/m² and d of 25.7 pC/N. That relaxation, and any run in PBEsol with phonons or Berry phases, count in this record's times, but not in its values.", "The remaining notes are on the crystal's structure and ground state.", "The magnetic order is undecided, since the lowest states are too close to rank with confidence.", "A distortion to a lower symmetry strains the crystal by up to 2.7% and shifts atoms by up to 0.07 Å, which is averaged out in the structure that is given."]}, "run_times": {"this_property": ["r²SCAN+U finite-difference Γ-point phonons with their ground state (9 atoms, 360 k-points, spin-polarised): 3.7 min on 16 vCPUs (AMD EPYC).", "r²SCAN+U single point with Berry-phase polarisation, 37 runs (9 atoms, spin-polarised): from 13 s (8×8×8 k-mesh) to 44 s (9×9×9 k-mesh) on 16 vCPUs (AMD EPYC), summing to 17 min.", "HSE06 single point (9 atoms, 72 k-points, spin-polarised): 17 min on 16 vCPUs (AMD EPYC).", "PBEsol+U single point, 17 runs (9 atoms, spin-polarised): from 8 s (48 k-points, light settings) to 34 s (384 k-points) on 4 vCPUs (AMD EPYC), summing to 4.3 min.", "PBEsol+U search for the lowest filling of the orbitals, 3 runs (9 atoms, 3×3×3 k-mesh, spin-polarised, light settings): 6 to 7 s each on 4 vCPUs (AMD EPYC), summing to 20 s.", "PBEsol+U single point with band energies, 2 runs (9 atoms, 360 k-points, bands at 297 k-points, spin-polarised): 23 to 27 s each on 16 vCPUs (AMD EPYC).", "PBEsol+U single point with band energies, 2 runs (9 atoms, 360 k-points, bands at 10 k-points, spin-polarised): 26 to 29 s each on 4 vCPUs (AMD EPYC).", "PBEsol+U DFPT permittivity and Born charges with their ground state (9 atoms, 360 k-points, further k-points of its own for the field's response, spin-polarised): 82 s on 16 vCPUs (AMD EPYC).", "PBEsol+U relaxation (9 atoms, 180 k-points, spin-polarised, 9 steps): 22 s on 16 vCPUs (AMD EPYC).", "PBEsol+U DFPT Γ-point phonons, permittivity and Born charges with their ground state (9 atoms, 360 k-points, further k-points of its own for the field's response, spin-polarised): 1.9 min on 16 vCPUs (AMD EPYC).", "PBEsol+U single point with Berry-phase polarisation, 9 runs (9 atoms, 9×9×9 k-mesh, spin-polarised): 17 to 30 s each on 16 vCPUs (AMD EPYC), summing to 3.5 min.", "Together these used 12 vCPU-hours."]}}